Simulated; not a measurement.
{"material": "amorphous ScYO₃ on GaAs", "family": "amorphous insulators on silicon, germanium and other cubic channels", "design": {"channel": "GaAs", "host": "Y", "guest": "Sc", "share": 0.5, "nitrogen": 0}, "what": "one periodic stack of amorphous ScYO₃ and GaAs(001), with two interfaces", "formula": "Ga48Sc26Y26As40O90", "method": "A stack is periodic, with two abrupt interfaces on GaAs(001), and has no native oxide, interlayer, hydrogen or fixed charge. Both of the channel's faces end in Ga. The insulator has just enough extra anions to take the electrons of the faces' cut bonds. The insulator was melted and quenched between the faces by the learned potential PET-MAD, with every mass set to 25 u, under restraints that keep the channel whole, its back bonds free of anions, the anions apart and the film unpolarised. Then r²SCAN relaxed it for up to about eight steps at one k-point, with the channel's inner planes held, and lined up the two sides by the potentials at their atoms. The insulator's edges are medians over 6 cells of the glass alone, which PET-MAD quenched and r²SCAN relaxed. They are from PBE0 with 1/ε∞ of exact exchange, in one snapshot of PET-MAD's zero-point and 300 K vibrations. The channel's edges are HSE06's at r²SCAN's lattice, with the valence edge raised as spin–orbit coupling raises r²SCAN's. The code is our DFT code, but for the channel's lattice and spin–orbit shift and the glass's ε∞, which are VASP's.", "check_against_measurements": {"summary": "This method failed its check, against internal photoemission from one group on 12 channels and photoemission from seven groups on silicon. Between channels, a change in the insulator's conduction edge over the channel's valence edge was 0.68 eV off (root mean square), where 0.5 was allowed and predicting no change gives 0.70. A change of insulator was 0.69 eV off for electrons, against 0.64, and 0.87 for holes, against 0.92. Without silica, both were about twice as far off as predicting no change. Against internal photoemission, the conduction edges of insulators other than silica lay 0.5 eV too low on silicon, on average, and 0.5 eV too high on germanium. Barriers for holes were 0.7 eV too high on average, and Al₂O₃'s and HfO₂'s on silicon 0.9 to 2.3 eV too high. Nine of the alloy channels weren't compared, SiGe among them. The channel's gap, which the barrier for electrons subtracts, is unchecked, as are the density, the permittivity and the bonds.", "properties": {}}, "caveats": ["The potential feels no long-range field, and it sets where the ions near the interface end up, and so the interface's dipole. Melting eight pairs again in r²SCAN moved their mean barriers by up to 0.7 eV, and the standard errors leave that out.", "A stack has a gap if r²SCAN gives it over 0.3 eV at its one k-point. The others are averaged in, and the mean is unsound if they are the majority.", "By our own rule, a cell is partly crystallised if its cations' strongest Bragg peak is over half a perfect crystal's. Glassy ones have 0.15 to 0.4 of it, and some lie between.", "The hybrid's gaps of these glasses can miss those of real films by about 2 eV either way. Silica's is 9.9 eV against a measured 8.9 (Afanas'ev and Stesmans, 2000)."], "this_stack": {"electron_barrier_ev": 1.757, "hole_barrier_ev": 2.892, "r2scan_gap_at_one_k_point_ev": 1.602}, "mean_of_all_stacks": {"electron_barrier_ev": 1.912, "hole_barrier_ev": 2.736, "percent_with_a_gap": 100.0}, "partly_crystallised": false, "strongest_bragg_peak_of_the_cations": 0.251, "mean_atom_of_the_channel_faces": {"bonds_to_insulator_anions": 2.0, "bonds_to_insulator_cations": 0.0, "bonds_along_the_face": 0.0, "share_with_under_four_bonds": 0.062}, "largest_force_left_ev_angstrom": 0.147, "quench_ps": 13.8, "structure_from_learned_potential": {"lattice_angstrom": [[11.336, 0.0, 0.0], [0.0, 11.336, 0.0], [0.0, 0.0, 32.3]], "sites_fractional": [["Ga", 0.9801, 0.9772, 0.4468], ["Ga", 0.2804, 0.2722, 0.4396], ["Ga", 0.0378, 0.5586, 0.4491], ["Ga", 0.2662, 0.7428, 0.439], ["Ga", 0.5183, 0.0451, 0.4426], ["Ga", 0.7372, 0.2369, 0.4357], ["Ga", 0.4929, 0.4726, 0.4256], ["Ga", 0.785, 0.7953, 0.4583], ["As", 0.1235, 0.3866, 0.4023], ["As", 0.3777, 0.1325, 0.3938], ["As", 0.1371, 0.8846, 0.4007], ["As", 0.3773, 0.6215, 0.3906], ["As", 0.6383, 0.368, 0.3857], ["As", 0.8769, 0.114, 0.3968], ["As", 0.6258, 0.8778, 0.4025], ["As", 0.8768, 0.64, 0.4028], ["Ga", 0.0009, 0.2517, 0.3532], ["Ga", 0.2529, 0.0033, 0.352], ["Ga", 0.0048, 0.7554, 0.3548], ["Ga", 0.2471, 0.4983, 0.3504], ["Ga", 0.5009, 0.2484, 0.348], ["Ga", 0.7438, 0.9936, 0.3523], ["Ga", 0.5068, 0.7577, 0.3523], ["Ga", 0.7621, 0.511, 0.3512], ["As", 0.125, 0.125, 0.3071], ["As", 0.375, 0.375, 0.3071], ["As", 0.125, 0.625, 0.3071], ["As", 0.375, 0.875, 0.3071], ["As", 0.625, 0.125, 0.3071], ["As", 0.875, 0.375, 0.3071], ["As", 0.625, 0.625, 0.3071], ["As", 0.875, 0.875, 0.3071], ["Ga", 0.0, 0.0, 0.2632], ["Ga", 0.25, 0.25, 0.2632], ["Ga", 0.0, 0.5, 0.2632], ["Ga", 0.25, 0.75, 0.2632], ["Ga", 0.5, 0.0, 0.2632], ["Ga", 0.75, 0.25, 0.2632], ["Ga", 0.5, 0.5, 0.2632], ["Ga", 0.75, 0.75, 0.2632], ["As", 0.125, 0.375, 0.2194], ["As", 0.375, 0.125, 0.2194], ["As", 0.125, 0.875, 0.2194], ["As", 0.375, 0.625, 0.2194], ["As", 0.625, 0.375, 0.2194], ["As", 0.875, 0.125, 0.2194], ["As", 0.625, 0.875, 0.2194], ["As", 0.875, 0.625, 0.2194], ["Ga", 0.0, 0.25, 0.1755], ["Ga", 0.25, 0.0, 0.1755], ["Ga", 0.0, 0.75, 0.1755], ["Ga", 0.25, 0.5, 0.1755], ["Ga", 0.5, 0.25, 0.1755], ["Ga", 0.75, 0.0, 0.1755], ["Ga", 0.5, 0.75, 0.1755], ["Ga", 0.75, 0.5, 0.1755], ["As", 0.125, 0.125, 0.1316], ["As", 0.375, 0.375, 0.1316], ["As", 0.125, 0.625, 0.1316], ["As", 0.375, 0.875, 0.1316], ["As", 0.625, 0.125, 0.1316], ["As", 0.875, 0.375, 0.1316], ["As", 0.625, 0.625, 0.1316], ["As", 0.875, 0.875, 0.1316], ["Ga", 0.9982, 0.0015, 0.0864], ["Ga", 0.2509, 0.2507, 0.0878], ["Ga", 0.9965, 0.5019, 0.0882], ["Ga", 0.25, 0.7519, 0.0881], ["Ga", 0.5062, 0.9944, 0.0846], ["Ga", 0.7545, 0.2464, 0.0847], ["Ga", 0.5017, 0.4958, 0.0874], ["Ga", 0.7412, 0.7593, 0.0866], ["As", 0.1142, 0.3686, 0.0451], ["As", 0.3852, 0.131, 0.0417], ["As", 0.1202, 0.867, 0.0409], ["As", 0.3739, 0.6253, 0.0467], ["As", 0.624, 0.3699, 0.041], ["As", 0.88, 0.1209, 0.0385], ["As", 0.6199, 0.8697, 0.0349], ["As", 0.8747, 0.6376, 0.0459], ["Ga", 0.0245, 0.2303, 0.9938], ["Ga", 0.2211, 0.0324, 0.0115], ["Ga", 0.9725, 0.7635, 0.9937], ["Ga", 0.2515, 0.4887, 0.0085], ["Ga", 0.481, 0.2737, 0.9921], ["Ga", 0.7707, 0.9812, 0.9917], ["Ga", 0.4963, 0.7157, 0.9925], ["Ga", 0.7289, 0.5298, 0.0068], ["Y", 0.4142, 0.6761, 0.6674], ["Y", 0.7884, 0.0881, 0.893], ["O", 0.602, 0.568, 0.7956], ["O", 0.9965, 0.3919, 0.695], ["Sc", 0.6418, 0.8704, 0.8476], ["Y", 0.6047, 0.5688, 0.5767], ["O", 0.2392, 0.7303, 0.5617], ["O", 0.8605, 0.124, 0.5789], ["O", 0.3546, 0.5107, 0.802], ["Sc", 0.6371, 0.169, 0.8038], ["O", 0.7849, 0.9056, 0.879], ["Y", 0.2978, 0.9058, 0.8424], ["O", 0.8716, 0.4206, 0.5928], ["O", 0.6265, 0.0425, 0.6433], ["O", 0.4849, 0.2585, 0.9359], ["O", 0.4449, 0.2566, 0.6245], ["Y", 0.6921, 0.5519, 0.912], ["Sc", 0.1917, 0.5922, 0.6044], ["Y", 0.3145, 0.1134, 0.6463], ["O", 0.7213, 0.6901, 0.4962], ["O", 0.2045, 0.1879, 0.4818], ["O", 0.954, 0.0702, 0.4943], ["O", 0.7775, 0.2168, 0.8419], ["Y", 0.1233, 0.6669, 0.8336], ["Sc", 0.3061, 0.6262, 0.7566], ["O", 0.7212, 0.9297, 0.4858], ["Sc", 0.4097, 0.3856, 0.6703], ["Y", 0.1307, 0.1623, 0.9029], ["O", 0.3842, 0.7562, 0.4776], ["O", 0.2317, 0.7707, 0.792], ["O", 0.7195, 0.0825, 0.9536], ["O", 0.3319, 0.492, 0.6271], ["O", 0.4449, 0.0025, 0.4928], ["Y", 0.5579, 0.8596, 0.7494], ["Y", 0.0666, 0.7957, 0.528], ["Y", 0.4423, 0.1738, 0.8777], ["O", 0.4564, 0.4601, 0.5499], ["O", 0.2642, 0.0262, 0.7891], ["O", 0.4986, 0.7007, 0.5506], ["O", 0.2061, 0.2986, 0.7729], ["O", 0.2777, 0.5929, 0.8793], ["Y", 0.5456, 0.331, 0.5063], ["Sc", 0.0525, 0.4381, 0.7561], ["Y", 0.516, 0.4189, 0.7689], ["Y", 0.8139, 0.344, 0.7265], ["O", 0.9148, 0.8761, 0.56], ["O", 0.494, 0.2767, 0.714], ["O", 0.003, 0.153, 0.6445], ["O", 0.862, 0.4949, 0.8776], ["Sc", 0.8061, 0.9934, 0.5348], ["O", 0.595, 0.0563, 0.8543], ["O", 0.9624, 0.5019, 0.497], ["Sc", 0.6032, 0.8683, 0.6238], ["Y", 0.9606, 0.8489, 0.8974], ["O", 0.1777, 0.974, 0.6348], ["O", 0.4645, 0.2443, 0.8078], ["O", 0.0759, 0.2488, 0.8443], ["Y", 0.0124, 0.2473, 0.4791], ["Y", 0.5546, 0.8362, 0.5088], ["O", 0.1959, 0.5268, 0.9553], ["O", 0.5639, 0.5677, 0.6435], ["O", 0.2079, 0.4798, 0.5518], ["Y", 0.0872, 0.1501, 0.7848], ["O", 0.3845, 0.0321, 0.706], ["O", 0.156, 0.6561, 0.4732], ["O", 0.8802, 0.8744, 0.9679], ["O", 0.8862, 0.4957, 0.7758], ["O", 0.6088, 0.7818, 0.6891], ["Sc", 0.7634, 0.5208, 0.4859], ["Sc", 0.3066, 0.0814, 0.5228], ["O", 0.2159, 0.7065, 0.6514], ["O", 0.2668, 0.2788, 0.6837], ["O", 0.3911, 0.3792, 0.4591], ["O", 0.7695, 0.4841, 0.6826], ["Sc", 0.8122, 0.2986, 0.5506], ["O", 0.9866, 0.0407, 0.8931], ["O", 0.3722, 0.3958, 0.9886], ["Sc", 0.2518, 0.9144, 0.739], ["O", 0.0985, 0.8516, 0.7141], ["O", 0.7632, 0.1888, 0.6875], ["O", 0.7262, 0.7238, 0.6129], ["O", 0.142, 0.1221, 0.9748], ["O", 0.0926, 0.4789, 0.8181], ["O", 0.014, 0.6558, 0.5771], ["O", 0.1425, 0.0787, 0.7218], ["Sc", 0.9176, 0.4881, 0.6476], ["O", 0.1927, 0.2259, 0.6013], ["O", 0.6192, 0.6173, 0.9744], ["Y", 0.5406, 0.1209, 0.5818], ["Sc", 0.5991, 0.1356, 0.6991], ["Y", 0.9861, 0.4903, 0.9333], ["Sc", 0.0213, 0.4663, 0.5572], ["Sc", 0.229, 0.6937, 0.928], ["O", 0.6017, 0.1778, 0.4591], ["O", 0.9271, 0.6653, 0.6623], ["O", 0.4025, 0.226, 0.5394], ["O", 0.2944, 0.0589, 0.8836], ["O", 0.5974, 0.493, 0.468], ["O", 0.0309, 0.6961, 0.9443], ["O", 0.4684, 0.8234, 0.8292], ["O", 0.0841, 0.458, 0.6232], ["Y", 0.3458, 0.6097, 0.521], ["Sc", 0.331, 0.3561, 0.5778], ["O", 0.8964, 0.9307, 0.6492], ["O", 0.6374, 0.9423, 0.5661], ["O", 0.3788, 0.7749, 0.7286], ["O", 0.1659, 0.8088, 0.8821], ["O", 0.3714, 0.0252, 0.5835], ["Y", 0.786, 0.6457, 0.8124], ["Sc", 0.8966, 0.7761, 0.6105], ["O", 0.4344, 0.829, 0.6263], ["O", 0.6616, 0.6917, 0.8673], ["O", 0.6987, 0.8145, 0.7916], ["O", 0.5244, 0.4924, 0.8907], ["Sc", 0.2804, 0.876, 0.5964], ["Sc", 0.7038, 0.6418, 0.6698], ["Y", 0.9057, 0.3555, 0.8309], ["O", 0.6617, 0.2141, 0.5455], ["O", 0.0065, 0.2811, 0.5435], ["Sc", 0.2324, 0.3797, 0.8281], ["O", 0.9456, 0.8312, 0.4703], ["O", 0.41, 0.5216, 0.7164], ["O", 0.6782, 0.3131, 0.7706], ["O", 0.2891, 0.3096, 0.8816], ["Sc", 0.0845, 0.6947, 0.6921], ["O", 0.386, 0.7307, 0.9511], ["O", 0.8185, 0.3115, 0.4791], ["Sc", 0.0543, 0.9936, 0.6769], ["Y", 0.3656, 0.4394, 0.9223], ["Y", 0.3473, 0.18, 0.7483], ["O", 0.6026, 0.0523, 0.7536], ["Sc", 0.8239, 0.0901, 0.6396], ["O", 0.9571, 0.2741, 0.768], ["Sc", 0.11, 0.3036, 0.6554], ["Y", 0.4776, 0.6258, 0.8446], ["O", 0.0171, 0.2999, 0.9419], ["O", 0.1619, 0.978, 0.5468], ["Sc", 0.0557, 0.1242, 0.5797], ["O", 0.7074, 0.4477, 0.5372], ["O", 0.1438, 0.584, 0.7358], ["O", 0.948, 0.7275, 0.8415], ["O", 0.8202, 0.4906, 0.9618]]}, "structure_after_r2scan": {"lattice_angstrom": [[11.336, 0.0, 0.0], [0.0, 11.336, 0.0], [0.0, 0.0, 32.3]], "sites_fractional": [["Ga", 0.9759, 0.9794, 0.4477], ["Ga", 0.2755, 0.2726, 0.4397], ["Ga", 0.0353, 0.5564, 0.4483], ["Ga", 0.2619, 0.7425, 0.4388], ["Ga", 0.5146, 0.045, 0.4425], ["Ga", 0.7331, 0.2364, 0.4356], ["Ga", 0.4882, 0.4732, 0.4256], ["Ga", 0.7801, 0.7943, 0.4584], ["As", 0.1212, 0.3871, 0.4015], ["As", 0.375, 0.133, 0.3938], ["As", 0.1344, 0.8861, 0.4014], ["As", 0.3744, 0.6226, 0.3906], ["As", 0.6352, 0.3694, 0.386], ["As", 0.8745, 0.1141, 0.3969], ["As", 0.6236, 0.8785, 0.4026], ["As", 0.8758, 0.6401, 0.4024], ["Ga", 0.0, 0.2513, 0.3535], ["Ga", 0.2517, 0.0025, 0.3521], ["Ga", 0.0046, 0.7557, 0.3551], ["Ga", 0.2466, 0.4978, 0.3503], ["Ga", 0.4999, 0.2477, 0.3483], ["Ga", 0.7425, 0.993, 0.3523], ["Ga", 0.5062, 0.7571, 0.3525], ["Ga", 0.762, 0.5106, 0.3517], ["As", 0.125, 0.125, 0.3071], ["As", 0.375, 0.375, 0.3071], ["As", 0.125, 0.625, 0.3071], ["As", 0.375, 0.875, 0.3071], ["As", 0.625, 0.125, 0.3071], ["As", 0.875, 0.375, 0.3071], ["As", 0.625, 0.625, 0.3071], ["As", 0.875, 0.875, 0.3071], ["Ga", 0.0, 0.0, 0.2632], ["Ga", 0.25, 0.25, 0.2632], ["Ga", 0.0, 0.5, 0.2632], ["Ga", 0.25, 0.75, 0.2632], ["Ga", 0.5, 0.0, 0.2632], ["Ga", 0.75, 0.25, 0.2632], ["Ga", 0.5, 0.5, 0.2632], ["Ga", 0.75, 0.75, 0.2632], ["As", 0.125, 0.375, 0.2194], ["As", 0.375, 0.125, 0.2194], ["As", 0.125, 0.875, 0.2194], ["As", 0.375, 0.625, 0.2194], ["As", 0.625, 0.375, 0.2194], ["As", 0.875, 0.125, 0.2194], ["As", 0.625, 0.875, 0.2194], ["As", 0.875, 0.625, 0.2194], ["Ga", 0.0, 0.25, 0.1755], ["Ga", 0.25, 0.0, 0.1755], ["Ga", 0.0, 0.75, 0.1755], ["Ga", 0.25, 0.5, 0.1755], ["Ga", 0.5, 0.25, 0.1755], ["Ga", 0.75, 0.0, 0.1755], ["Ga", 0.5, 0.75, 0.1755], ["Ga", 0.75, 0.5, 0.1755], ["As", 0.125, 0.125, 0.1316], ["As", 0.375, 0.375, 0.1316], ["As", 0.125, 0.625, 0.1316], ["As", 0.375, 0.875, 0.1316], ["As", 0.625, 0.125, 0.1316], ["As", 0.875, 0.375, 0.1316], ["As", 0.625, 0.625, 0.1316], ["As", 0.875, 0.875, 0.1316], ["Ga", 0.9977, 0.0012, 0.0862], ["Ga", 0.2505, 0.2495, 0.0881], ["Ga", 0.9966, 0.5012, 0.0884], ["Ga", 0.2498, 0.7517, 0.0883], ["Ga", 0.5068, 0.9929, 0.0847], ["Ga", 0.7544, 0.2456, 0.0851], ["Ga", 0.5015, 0.4954, 0.0876], ["Ga", 0.7407, 0.7596, 0.0864], ["As", 0.1114, 0.3648, 0.0454], ["As", 0.3829, 0.1282, 0.0424], ["As", 0.1178, 0.8633, 0.0408], ["As", 0.3723, 0.6238, 0.047], ["As", 0.6218, 0.367, 0.0418], ["As", 0.8767, 0.1182, 0.0383], ["As", 0.618, 0.8672, 0.0341], ["As", 0.8737, 0.635, 0.0462], ["Ga", 0.0222, 0.2258, 0.9942], ["Ga", 0.2202, 0.0277, 0.0119], ["Ga", 0.9695, 0.7601, 0.9938], ["Ga", 0.2503, 0.485, 0.01], ["Ga", 0.4772, 0.2697, 0.9935], ["Ga", 0.7697, 0.9782, 0.9908], ["Ga", 0.4922, 0.7092, 0.9917], ["Ga", 0.7264, 0.5266, 0.008], ["Y", 0.4102, 0.6681, 0.6669], ["Y", 0.7836, 0.0799, 0.8903], ["O", 0.6004, 0.5423, 0.7982], ["O", 0.9944, 0.3853, 0.695], ["Sc", 0.6315, 0.8572, 0.8482], ["Y", 0.6017, 0.5707, 0.5749], ["O", 0.2345, 0.7275, 0.5623], ["O", 0.8542, 0.1218, 0.5785], ["O", 0.3488, 0.4992, 0.8018], ["Sc", 0.6275, 0.1574, 0.8036], ["O", 0.7797, 0.8969, 0.8769], ["Y", 0.2903, 0.8956, 0.8445], ["O", 0.8648, 0.4199, 0.5925], ["O", 0.6234, 0.0467, 0.6465], ["O", 0.4768, 0.2495, 0.9374], ["O", 0.4336, 0.255, 0.6238], ["Y", 0.6877, 0.5408, 0.9133], ["Sc", 0.1863, 0.5882, 0.6042], ["Y", 0.3111, 0.1052, 0.6464], ["O", 0.7194, 0.6879, 0.4966], ["O", 0.1996, 0.1887, 0.4819], ["O", 0.9489, 0.0723, 0.4953], ["O", 0.7687, 0.2142, 0.8392], ["Y", 0.1174, 0.6558, 0.8335], ["Sc", 0.3021, 0.6162, 0.7567], ["O", 0.715, 0.9272, 0.4869], ["Sc", 0.3937, 0.3751, 0.6704], ["Y", 0.1268, 0.1532, 0.904], ["O", 0.3785, 0.7562, 0.4779], ["O", 0.2268, 0.7615, 0.7925], ["O", 0.7204, 0.0755, 0.9511], ["O", 0.3253, 0.4867, 0.6272], ["O", 0.4387, 0.0022, 0.4924], ["Y", 0.5515, 0.8549, 0.7463], ["Y", 0.0638, 0.7943, 0.5276], ["Y", 0.4375, 0.164, 0.8795], ["O", 0.4519, 0.4593, 0.5499], ["O", 0.255, 0.0165, 0.791], ["O", 0.491, 0.7007, 0.5502], ["O", 0.1979, 0.2888, 0.7733], ["O", 0.2695, 0.5784, 0.8796], ["Y", 0.5406, 0.3308, 0.506], ["Sc", 0.0594, 0.4197, 0.7561], ["Y", 0.5062, 0.4054, 0.7678], ["Y", 0.8158, 0.3467, 0.7284], ["O", 0.9133, 0.875, 0.5599], ["O", 0.4739, 0.2637, 0.7126], ["O", 0.0026, 0.1426, 0.6425], ["O", 0.8585, 0.487, 0.8792], ["Sc", 0.8021, 0.9906, 0.535], ["O", 0.5886, 0.0459, 0.8538], ["O", 0.9612, 0.4941, 0.4955], ["Sc", 0.6003, 0.8707, 0.6257], ["Y", 0.9543, 0.8401, 0.8968], ["O", 0.1797, 0.9625, 0.6368], ["O", 0.4593, 0.2356, 0.8082], ["O", 0.0744, 0.2417, 0.8455], ["Y", 0.0079, 0.2505, 0.4789], ["Y", 0.5469, 0.8381, 0.5094], ["O", 0.1916, 0.519, 0.9566], ["O", 0.5621, 0.5676, 0.6417], ["O", 0.2026, 0.4771, 0.5513], ["Y", 0.0772, 0.1353, 0.7869], ["O", 0.3599, 0.0133, 0.7085], ["O", 0.1518, 0.6551, 0.4728], ["O", 0.8783, 0.87, 0.9673], ["O", 0.8772, 0.4833, 0.7784], ["O", 0.6077, 0.7781, 0.6882], ["Sc", 0.7589, 0.5193, 0.4848], ["Sc", 0.3025, 0.0814, 0.5229], ["O", 0.212, 0.6933, 0.6534], ["O", 0.2527, 0.2666, 0.6834], ["O", 0.3856, 0.3805, 0.4589], ["O", 0.7659, 0.4832, 0.6843], ["Sc", 0.8067, 0.2982, 0.5498], ["O", 0.9823, 0.0318, 0.8902], ["O", 0.3728, 0.3947, 0.9901], ["Sc", 0.241, 0.9022, 0.7405], ["O", 0.0914, 0.838, 0.7133], ["O", 0.7761, 0.1933, 0.6865], ["O", 0.7222, 0.7255, 0.6121], ["O", 0.1385, 0.1166, 0.9756], ["O", 0.0874, 0.4671, 0.8185], ["O", 0.0107, 0.653, 0.5757], ["O", 0.124, 0.0652, 0.7253], ["Sc", 0.9118, 0.4804, 0.6477], ["O", 0.1886, 0.2191, 0.5997], ["O", 0.6177, 0.613, 0.9749], ["Y", 0.5376, 0.1216, 0.5832], ["Sc", 0.6144, 0.1521, 0.7051], ["Y", 0.9822, 0.4839, 0.9352], ["Sc", 0.0166, 0.4651, 0.5567], ["Sc", 0.2232, 0.6829, 0.9283], ["O", 0.5982, 0.1769, 0.4593], ["O", 0.9229, 0.6581, 0.6608], ["O", 0.4, 0.2241, 0.5391], ["O", 0.2902, 0.0488, 0.8855], ["O", 0.5913, 0.4944, 0.4684], ["O", 0.0265, 0.6892, 0.9449], ["O", 0.4573, 0.8075, 0.8365], ["O", 0.0774, 0.4534, 0.6223], ["Y", 0.3405, 0.6073, 0.5204], ["Sc", 0.3268, 0.3529, 0.5772], ["O", 0.8915, 0.9248, 0.6488], ["O", 0.6337, 0.9443, 0.5678], ["O", 0.377, 0.7631, 0.7294], ["O", 0.1578, 0.7965, 0.882], ["O", 0.3692, 0.0226, 0.5833], ["Y", 0.7787, 0.6342, 0.8137], ["Sc", 0.8936, 0.7722, 0.6098], ["O", 0.4318, 0.8262, 0.6274], ["O", 0.6568, 0.6793, 0.8679], ["O", 0.6819, 0.7998, 0.7914], ["O", 0.5182, 0.4823, 0.8928], ["Sc", 0.2805, 0.8728, 0.596], ["Sc", 0.7021, 0.6395, 0.6679], ["Y", 0.9072, 0.3506, 0.8325], ["O", 0.6546, 0.218, 0.5469], ["O", 0.0012, 0.2797, 0.5437], ["Sc", 0.2268, 0.3675, 0.8294], ["O", 0.9401, 0.8331, 0.4704], ["O", 0.4054, 0.5122, 0.7163], ["O", 0.6595, 0.2788, 0.7581], ["O", 0.2852, 0.2977, 0.8827], ["Sc", 0.0786, 0.6808, 0.6925], ["O", 0.3812, 0.7211, 0.9502], ["O", 0.813, 0.3102, 0.4794], ["Sc", 0.0495, 0.9827, 0.6768], ["Y", 0.3585, 0.4294, 0.9236], ["Y", 0.3361, 0.1649, 0.7486], ["O", 0.5958, 0.0429, 0.7537], ["Sc", 0.8228, 0.0872, 0.6392], ["O", 0.9545, 0.2664, 0.7696], ["Sc", 0.1022, 0.2947, 0.6526], ["Y", 0.472, 0.6102, 0.8457], ["O", 0.0146, 0.2936, 0.9419], ["O", 0.1572, 0.9774, 0.5467], ["Sc", 0.0492, 0.1207, 0.5769], ["O", 0.7039, 0.4476, 0.5362], ["O", 0.1397, 0.5729, 0.7373], ["O", 0.9422, 0.7176, 0.8412], ["O", 0.8162, 0.483, 0.9631]]}, "definitions": "The barrier for holes is the channel's valence edge less the insulator's, and that for electrons is the insulator's conduction edge less the channel's. By our own rule, the glass's valence edge passes over one filled level for every 20 anions, which in oxides usually puts it 0.2 to 0.7 eV under the highest, and with nitrogen can put it further. Its conduction edge passes over up to as many empty levels that are spread over fewer than ten atoms.", "run_times": ["r²SCAN and HSE06 on the channel's crystal in our DFT code (8 atoms): 46 s on 16 vCPUs (Intel Xeon).", "melt, quench and vibrations of the glass with PET-MAD, 6 runs (100 atoms): 1,968 to 2,043 s each on 4 vCPUs (AMD EPYC).", "r²SCAN relaxation of the glass in our DFT code, 6 runs (100 atoms): 74 to 296 s each on 16 vCPUs (AMD EPYC).", "levels of the glass in our DFT code, once with HSE06 and twice with dielectric-dependent PBE0, 6 runs (100 atoms): 212 to 437 s each on 16 vCPUs (AMD EPYC, Intel Xeon).", "melt and quench of the insulator on the channel with PET-MAD, 10 runs (230 atoms): 537 to 1,473 s each on 16 vCPUs (AMD EPYC, Intel Xeon).", "r²SCAN relaxation of the stack in our DFT code, 10 runs (230 atoms): 190 to 780 s each on 16 vCPUs (AMD EPYC, Intel Xeon)."]}